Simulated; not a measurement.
{"formula": "K3PaPu3Se8", "space_group": "R-3m", "property": "magnetic ground state among collinear orders", "method": {"name": "r²SCAN+rVV10", "program": "dft", "known_error": "On compounds of Ce, Yb and the actinides in our tests, it told rightly whether a magnet has a net moment or is an antiferromagnet in 29 of 41, and gave moments to 30 of 43 that have no magnetic order."}, "notes": ["The moments are spins alone, and a site's is that within a sphere whose radius is about 0.4 of its atom's shortest bond.", "A label such as Se1 counts that element's sites, in the structure's order.", "The values with spin–orbit coupling rest on a further run, with no atom moved and the spins started along c. All the others leave it out. A small change in an actinide's spin doesn't show that the coupling matters little.", "Few compounds of Pa have been made, so a missing competing phase is likelier than usual.", "A partly filled 5f shell has several states in r²SCAN, and a calculation can end in one that is up to 0.1 eV per atom above the lowest, with another gap and another ranking of the magnetic orders.", "The moments on protactinium and plutonium are the spins alone, without the orbital moment, which opposes the spin and is usually as large or larger. The real moments on protactinium and plutonium, and their order, may be quite different, or they may vanish. With five 5f electrons plutonium's real moment is about 1 μB at most, and with six it is zero, so a larger spin here doesn't mean a larger real moment.", "r²SCAN puts the filled 5f levels of protactinium and plutonium too high and the empty ones too low, so the real gap may be much wider than r²SCAN's."], "caution": "Some of these results are doubtful; see the notes after them.", "values": {"magnetic_order": "ferromagnetic", "kind_of_order_is_decided_in_this_method": false, "net_moment_μB_per_formula_unit": 16.0, "magnetisation_T": 0.39, "site_moments_μB": {"Pa": 0.9, "Pu": 4.85, "Se1": -0.08, "Se2": -0.06}, "with_spin_orbit": {"sizes_of_spin_moments_μB": {"Pa": 0.83, "Pu": 4.67}, "net_spin_moment_μB_per_formula_unit": 15.5}, "without_it_on_the_same_k_points": {"sizes_of_spin_moments_μB": {"Pa": 0.9, "Pu": 4.85}, "net_spin_moment_μB_per_formula_unit": 16.0}, "list_of_orders": [{"order": "parallel spins", "energy_meV_per_magnetic_atom": 0}, {"order": "spins opposed in none of the Pa–Pu pairs at 4.26 Å and all at 7.98 Å", "energy_meV_per_magnetic_atom": 0.1}, {"order": "spins opposed in 1/3 of the Pa–Pu pairs at 4.26 Å and 1/6 at 7.98 Å", "energy_meV_per_magnetic_atom": 11.4}, {"order": "spins opposed in 1/3 of the Pa–Pu pairs at 4.26 Å and 1/3 at 7.98 Å", "energy_meV_per_magnetic_atom": 11.5}]}, "structure": {"cell": {"a": 8.524, "c": 22.771}, "sites": [["K", "9d", 0.5, 0, 0.5], ["Pa", "3a", 0, 0, 0], ["Pu", "9e", 0.5, 0, 0], ["Se", "6c", 0, 0, 0.2639], ["Se", "18h", 0.1627, 0.8373, 0.0685]], "relaxed_in": "r²SCAN+rVV10", "starting_structure": "a calculated one from the Alexandria database"}, "ground_state": {"method": "r²SCAN+rVV10", "program": "dft", "energy_above_hull_meV_per_atom": 11}, "notes_on_the_results": {"notes": ["By their coarse meshes of k-points, the list's energies can be several meV off.", "The magnetic order is undecided, since the lowest states are too close to rank with confidence. One of them has opposed spins and no net moment, and the values are for another.", "This is the lowest state found from 12 collinear starts. The list's distances and energies, per Pa or Pu atom, are from rougher runs with fewer k-points, on the structure relaxed from parallel spins. With the full k-points, and relaxed only where that promised a gain, the best other state lies 0.1 meV per Pa or Pu atom higher. The list leaves out further states, from +18.2 up."]}}